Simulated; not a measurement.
{"formula": "Rh2CrSn", "space_group": "P4/mmm", "property": "optical response and colour of a metal", "method": {"name": "r²SCAN", "program": "dft", "known_error": "In our tests on 21 metals, its reflectance near 633 nm missed the measured one by 4 percentage points in the median, but by 19 to 28 in copper, TiN and AuAl₂, and in an earlier test by 38 in VN."}, "notes": ["The spectrum is that of independent particles, without local fields or spin–orbit coupling. The free electrons' damping isn't calculated, but taken as 0.1 eV. The transitions between bands are smeared by 0.1 eV, and their lifetimes, which would smooth peaks and dips, are left out.", "A reflectance is a flat surface's at normal incidence, and the colour is that of its mirror reflection in daylight. They and ε are means over polarisations. The film is free-standing and has that mean ε, and the sunlight is AM1.5G. The sphere is far smaller than the wavelength, and a value for a range is a mean over photon energy.", "These are the figures of the magnetic order that is given, and can change much with that order. The plasma energy and colour can be far off if the moments are false.", "The lowest plasmon is taken as the first energy at which ε₁ rises through zero with an ε₂ under 2, or under 5 if that zero is sharp. The strongest peak of energy loss can lie far higher. Over 8 eV ε₁ often grazes zero, so the plasmon can be many eV wide, and another zero could have counted. Its energy hasn't been tested against measurement.", "The remaining notes are on the crystal's structure and ground state.", "r²SCAN puts the magnetic metals Cr, Fe and Co too low in energy beside many of their compounds, so one that has been made can seem unstable, most of all where that element is among its competing phases.", "r²SCAN can give a metal moments that are too large, or that the real one lacks, and can choose the wrong order."], "caution": "The crystal's structure or ground state is in some doubt; see the notes after the results.", "values": {"unscreened_plasma_energy_of_free_electrons_eV": 3.71, "polarisation_of_plasmon_and_onset": "none, as they are those of the mean ε", "lowest_plasmon_eV": 14.2, "interband_onset_eV": null, "reflectance_percent": {"450 nm": 49, "550 nm": 54, "633 nm": 57, "650 nm": 57}, "permittivity_at_633_nm": {"ε1": -2.3, "ε2": 21}, "interband_ε2": {"0.5 eV": 44, "0.75 eV": 39, "1 eV": 44, "1.25 eV": 37, "1.5 eV": 32, "2 eV": 20, "3 eV": 14, "5 eV": 12}, "plasmonic_quality_−ε1/ε2_at_633_nm": 0.11, "colour_CIELAB": {"L*": 78, "a*": -1, "b*": 4, "C*": 5}, "sunlight_absorbed_by_an_opaque_piece_percent": 42, "daylight_through_a_10_nm_film_percent": 23, "width_of_hyperbolic_range_eV": 0.0, "absorption_of_a_small_sphere_in_water_um2_per_um3": {"400 to 700 nm": 15, "700 to 1350 nm": 4.1}, "mean_interband_ε2_from_800_to_2500_nm": 39}, "structure": {"cell": {"a": 4.164, "c": 3.538}, "sites": [["Rh", "2e", 0, 0.5, 0.5], ["Cr", "1a", 0, 0, 0], ["Sn", "1c", 0.5, 0.5, 0]], "relaxed_in": "r²SCAN", "starting_structure": "a calculated one from the Alexandria database"}, "ground_state": {"method": "r²SCAN", "program": "dft", "energy_above_hull_meV_per_atom": 69, "magnetic_order": "antiferromagnetic"}, "notes_on_the_results": {"notes": ["The free electrons' plasma energy is 3.71 eV (3.7 across c and 3.8 along c). The mean ε₁ first rises through zero at 0.65 eV, but with an ε₂ of 42 that is too damped to count as a plasmon. The lowest zero that is sharp, or has little loss, is the plasmon at 14.20 eV.", "The mean ε₂ of the transitions between bands is already over 1 at 0.3 eV, the lowest energy that is looked at, so no onset is given. A clear window, in which it stays under 1 just above the plasmon, is looked for only where the plasmon lies under 5 eV.", "At 633 nm, depending on the polarisation, it reflects 54% across c and 61% along c, a contrast of 6 points by the unrounded values.", "The absorption of a small sphere of it in water has no strong, clear peak between 0.5 and 5 eV, but rises to 45 μm² per μm³ by 5 eV. The sphere's plasmon needs ε₁ near −3.5 and a small ε₂.", "From 0.95 eV to 1.59 eV, ε₁ is negative for one polarisation and positive for another, and that is the widest of several such stretches. But to count as hyperbolic it has to be larger in size than ε₂ in both, and no such range is 0.05 eV wide. Within that stretch it comes nearest at 1.31 eV, where ε is 8.5 + 34i across c and −11 + 44i along c.", "The remaining notes are on the crystal's structure and ground state.", "The crystal lies 69 meV per atom above another structure of this formula, one from the Materials Project in space group I4/mmm."]}, "run_times": {"this_property": ["r²SCAN single point with independent-particle optics (8 atoms, 12×12×12 k-mesh, 131 bands, k·p interpolation between the k-points, spin-polarised): 2.3 min on 16 vCPUs (Intel Xeon)."]}}